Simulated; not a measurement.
{"formula": "K2HgPaI6", "space_group": "R3", "property": "refractive index and optical absorption", "method": {"name": "r²SCAN+rVV10 by independent particles, moved to HSE06's gap, without excitons, local fields, phonons or spin–orbit coupling", "program": "dft", "known_error": "We have no test on magnets, and in our tests on 54 other crystals with direct gaps over 1.2 eV, it missed the refractive index measured below the gap by 3% on average."}, "notes": ["Spin–orbit coupling, which is left out, splits a partly filled f shell, and may change the gap and this spectrum markedly.", "The onsets share the error of HSE06's gap. We have no test on such magnets, and in our tests on four magnetic dioxides of actinides HSE06 missed the measured gap by 0.3 eV on average.", "Coordinates of k are in the reciprocal axes of the conventional cell.", "The remaining notes are on the crystal's structure and ground state.", "Few compounds of Pa have been made, so a missing competing phase is likelier than usual.", "A partly filled 5f shell has several states in r²SCAN, and a calculation can end in one that is up to 0.1 eV per atom above the lowest, with another gap and another ranking of the magnetic orders.", "r²SCAN puts the filled 5f levels of protactinium too high and the empty ones too low, so the real gap may be much wider than r²SCAN's, as it was by 1.5 to 2 eV in our tests of three dioxides.", "With spin–orbit coupling a gap in r²SCAN+rVV10 is usually too narrow, so it needn't be nearer the real one than the gap without.", "r²SCAN+rVV10 can choose the wrong magnetic order, or give one to a crystal that really has none."], "caution": "The crystal's structure or ground state is in some doubt; see the notes after the results.", "values": {"refractive_index_at_long_wavelengths": 1.8, "electronic_permittivity": 3.25, "refractive_index_at_589_nm": 1.85, "refractive_index_at_589_nm_by_polarisation": {"across c": 1.84, "along c": 1.86}, "birefringence_at_long_wavelengths": 0.015, "birefringence_at_589_nm": 0.018, "abbe_number": 25, "onset_of_direct_absorption_at_1_per_μm_eV": 4.22, "onset_above_band_gap_eV": 1.12, "onset_of_direct_absorption_at_10_per_μm_eV": 4.29, "direct_absorption_at_589_nm_per_μm": 0, "efficiency_of_an_ideal_solar_cell_0.5_μm_thick_by_direct_absorption_percent": 0.1}, "structure": {"cell": {"a": 8.271, "c": 24.49}, "sites": [["K", "3a", 0, 0, 0], ["K", "3a", 0, 0, 0.4768], ["Hg", "3a", 0, 0, 0.1522], ["Pa", "3a", 0, 0, 0.6514], ["I", "9b", 0.0254, 0.7141, 0.5792], ["I", "9b", 0.0571, 0.3531, 0.3908]], "relaxed_in": "r²SCAN+rVV10", "starting_structure": "a calculated one from the Alexandria database"}, "ground_state": {"method": "r²SCAN+rVV10", "program": "dft", "energy_above_hull_meV_per_atom": 96, "magnetic_order": "ferromagnetic", "kind_of_order_is_decided_in_this_method": false}, "notes_on_the_results": {"notes": ["Every transition is moved up by 2.03 eV, which makes the least direct gap 3.18 eV, as in HSE06. The band gap in HSE06 is 3.11 eV, and without a phonon or the flip of a spin nothing is absorbed between the two.", "The transition across r²SCAN+rVV10's least direct gap, at the zone-boundary point k = (0, 0.5, 1), is forbidden or nearly so: its Kane energy 2|p|²/m is under 0.01 eV. No transition at that point up to 3.0 eV higher has a mean Kane energy of 1 eV.", "Direct absorption that is under 1 per μm, but can still matter in a thick piece, begins at the least direct gap of 3.18 eV.", "The polarisations' onsets lie close together: their spread, from where one reaches 1 per μm to where all do, is 0.03 eV.", "Up to 10 eV, the mean ε₂, smoothed by 0.1 eV, has 6 peaks, of which the lowest in energy and the most prominent are 0.73 at 4.4 eV, 2.5 at 5.5 eV, 4.9 at 6.8 eV and 3.4 at 7.9 eV.", "Sunlight (AM1.5G) offers 1.3 mA/cm² above the band gap of 3.11 eV, of which a film 500 nm thick on a mirror, with no reflection at its front, absorbs 0.0 by direct transitions. With only the radiative loss of a perfect absorber with that gap, a film's efficiency would be 0.1%. That is as uncertain as the absorption near the edge.", "The shift exceeds the gap that it corrects, so the strength of the absorption near the edge is uncertain. Where that absorption is strong, the index is uncertain too, even at long wavelengths. In a magnet one shift for all transitions is crude, and those within an ion's own shell, which colour many such crystals, are missing. With Pa, spin–orbit coupling could lower the edge by anything from almost nothing to about 1.2 eV, and no value from this spectrum is corrected for that. If p, d or f levels of Hg, Pa and I form a band edge, spin–orbit coupling mixes them, which can brighten a weak or forbidden transition, though not one that parity forbids. r²SCAN+rVV10 misplaces the f levels of Pa, so the transitions from or to them are unreliable.", "The remaining notes are on the crystal's structure and ground state.", "The ground state's moments on protactinium are the spins alone, without the orbital moments that spin–orbit coupling brings. The real moments on protactinium, and their order, may be quite different, or they may vanish.", "The magnetic order is undecided, since the lowest states are too close to rank with confidence. The spins lie 8.3 Å or more apart and hardly couple, so they would be paramagnetic at all but the lowest temperatures."]}, "run_times": {"this_property": ["HSE06 single point with band energies, 2 runs (10 atoms, 16 k-points, bands at 2 k-points, spin-polarised): 5.9 to 6.5 min each on 16 vCPUs (Intel Xeon).", "PBEsol+U single point, 2 runs (10 atoms, 9 k-points, spin-polarised): 26 to 61 s each on 4 vCPUs (Intel Xeon).", "PBEsol+U search for the lowest filling of the orbitals (10 atoms, 9 k-points, spin-polarised, light settings): 2.2 min on 4 vCPUs (Intel Xeon).", "r²SCAN+rVV10 single point with independent-particle optics, 2 runs (10 atoms, 98 k-points, spin-polarised): 2.5 min (1 k-point for the optics, 32 empty bands) and 10 min (91 empty bands, k·p interpolation between the k-points) on 16 vCPUs (Intel Xeon).", "Together these used 7.0 vCPU-hours."]}}